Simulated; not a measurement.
{"formula": "WRuPt4", "space_group": "C2/m", "property": "magnetic moments under pressure", "method": {"name": "r²SCAN, from cells of slightly less and more volume with the shape and atoms relaxed, at 0 K", "program": "dft", "known_error": "In our tests of r²SCAN on three strongly magnetic metals, the net moment's fall with pressure was within 12% of the measured one in two of them, but three times too small in YFe₂, and in 29 crystals whose d ln m/d ln V was 1 or more, another meta-GGA found no magnetic order in half, and typically differed by a factor of two in the rest."}, "notes": ["The values leave out spin–orbit coupling."], "caution": "The crystal's structure or ground state is in some doubt; see the notes after the results.", "structure": {"cell": {"a": 4.798, "b": 8.28, "c": 4.791, "beta": 109.91}, "sites": [["W", "2a", 0, 0, 0], ["Ru", "2d", 0, 0.5, 0.5], ["Pt", "4g", 0, 0.3364, 0], ["Pt", "4h", 0, 0.1626, 0.5]], "relaxed_in": "r²SCAN", "starting_structure": "a calculated one from the Alexandria database"}, "values": {"log_moment_slope_with_log_volume": 14.5, "hydrostatic_bulk_modulus_GPa": 294}, "ground_state": {"method": "r²SCAN", "program": "dft", "energy_above_hull_meV_per_atom": 39, "magnetic_order": "ferromagnetic", "kind_of_order_is_decided_in_this_method": false}, "notes_on_the_results": {"notes": ["With 2% less and more volume (steps of 0.02 in ln V), and the shape and atoms relaxed, in the same magnetic order, the pressure changes by +6.16 and −5.59 GPa, which is a bulk modulus of 294 GPa. Each 1% of volume changes a by 0.32%, b by 0.36% and c by 0.31%, and the angles too.", "The integral of the spin density's size, which is 0.16 μB per atom, changes by −35.51% when squeezed and by +22.59% when stretched, so d ln m/d ln V is 14.52. The net moment changes by −0.276 and +0.159 μB per formula unit.", "The remaining notes are on the crystal's structure and ground state.", "The magnetic order is undecided, since the lowest states are too close to rank with confidence. DFT often gives a metal weak moments that the real one lacks, so this one's may not be real.", "The ground state leaves out spin–orbit coupling, which is strong on Ru, and can change or remove the moments, and with them the order and any gap.", "A further run with spin–orbit coupling ended with markedly other moments than the ground state's, which may or may not be the coupling's doing."]}, "run_times": {"this_property": ["r²SCAN relaxation in a fixed cell, 11 runs (6 atoms, 972 k-points, spin-polarised): from 14 s (1 step) to 77 s (2 steps) on 16 vCPUs, summing to 7.9 min."]}}